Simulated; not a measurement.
{"formula": "SrCaSi", "space_group": "Pnma", "property": "vacancy", "of": {"defect": "Sr vacancy", "charge": 0}, "method": {"name": "r²SCAN supercell, relaxed in a fixed cell", "program": "dft", "known_error": "In 25 pure metals the vacancy's energy was 0.3 eV from the measured one on average and up to 1.1 eV off, and five vacancies other than O's in compounds with a gap were 0.2 to 1.1 eV too low; no alloy or metallic compound was checked, and of magnetic compounds only two oxides, whose O vacancies were 0.3 and 0.9 eV too high."}, "notes": ["It is in a supercell of 72 atoms that repeats every 12.2 Å.", "In the compound the chemical potential of Sr is at most its element's, and wherever it is lower, the vacancy costs less by as much.", "This functional tends to spread holes that may really be localised, with a distortion and a deep level, and no starting structure was made to localise a single one.", "Only the neutral defect was calculated, though in a crystal with a gap a charged one may cost less."], "caution": "Some of these results are doubtful; see the notes after them.", "structure": {"cell": {"a": 8.098, "b": 4.933, "c": 9.097}, "sites": [["Sr", "4c", 0.0222, 0.25, 0.1794], ["Ca", "4c", 0.1475, 0.25, 0.5744], ["Si", "4c", 0.2681, 0.25, 0.895]], "relaxed_in": "r²SCAN", "starting_structure": "a measured one from the Crystallography Open Database"}, "values": {"formation_energy_with_its_atom_put_in_its_element_eV": 2.79, "the_same_with_no_atom_moved_eV": 3.57, "element_as": "fcc Sr (space group Fm-3m, ferromagnetic in r²SCAN, unlike the real metal; the moments lower that metal by about 8 meV per Sr atom)", "change_of_net_moment_muB": null}, "ground_state": {"method": "r²SCAN", "program": "dft", "energy_above_hull_meV_per_atom": 0, "magnetic_order": "none"}, "notes_on_the_results": {"notes": ["Relaxing moves the nearest atoms: 5 Si by 0.19 Å outwards on average; 6 Ca by 0.05 to 0.40 Å inwards.", "It has no moment. A state with 1.3 μB lies 0.03 eV lower in this cell. It was set aside, since it lies higher once each has its estimated correction for band filling. That estimate is rough for such a vacancy, so its moment is unsure. The crystal's gap in r²SCAN is 0.69 eV, and the vacancy leaves 2.0 holes in the valence band or near it. Electrons or holes crowd the band of so small a cell, and an estimate of that, 0.13 eV, has been taken off the energy. Even so, the vacancy's energy can lie 0.5 eV from a lone one's.", "A learned potential (PET-OMat) gave DFT its first guess, and found no other low minimum by pushing the atoms around this vacancy. From the undistorted crystal, DFT reached the same energy.", "The remaining notes are on the crystal's structure and ground state.", "At its size, the gap in r²SCAN is typically 20 to 40% too narrow, by our tests, and can be under half the real one."]}, "run_times": {"this_property": ["The learned potential PET-OMat, relaxations of a supercell with a vacancy (71 atoms, 1 defect position): 47 s on 16 vCPUs (AMD EPYC).", "r²SCAN relaxation in a fixed cell, 5 runs (8 k-points): from 39 s (72 atoms, 4 steps) to 3.3 min (71 atoms, spin-polarised, 6 steps) on 16 vCPUs (AMD EPYC), summing to 8.8 min.", "r²SCAN single point, 6 runs (71 atoms): from 41 s (8 k-points) to 88 s (8 k-points, spin-polarised) on 16 vCPUs (AMD EPYC), summing to 7.4 min.", "r²SCAN single point, 2 runs (12 atoms): 9 s (48 k-points) and 16 s (162 k-points) on 4 vCPUs (AMD EPYC).", "Together these used 4.6 vCPU-hours.", "Its runs, timed or not, include those on the perfect crystal, but not any shared ones behind its element's energy."]}}